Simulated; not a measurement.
{"formula": "BaNiO2", "space_group": "Cmcm", "property": "shifts of the vibrations at Γ with pressure", "method": {"name": "harmonic modes at Γ, from force constants by perturbation theory in r²SCAN+U, in cells with 2% less and more volume, with the shape and atoms relaxed", "program": "The DFT code, with our own scripts for the modes and their slopes", "known_error": "In our tests on 14 insulators without moments, half of 62 measured slopes, all under 10 cm⁻¹ per GPa, were met within 0.4, and nine in ten within 1.1."}, "notes": ["A Grüneisen parameter is −d ln ν/d ln V, and a slope is that times the frequency over the bulk modulus, both at zero pressure and 0 K.", "Under 50 cm⁻¹ neither a Grüneisen parameter nor a slope counts as a value, since a small error in the forces can change them much.", "In our tests, two codes' Grüneisen parameters differed by up to 0.15 for lines above 170 cm⁻¹, and mostly by up to 0.4 for those from 90 to 150, and none under 90 was compared. For a line near 90 cm⁻¹ that pressure softens fast, they were −5.9 and −4.4.", "Polar modes are taken at their transverse frequencies.", "The remaining notes are on the crystal's structure and ground state.", "In a compound of low-spin Fe, Co or Ni without moments, the gap in r²SCAN+U can be too wide as well as too narrow."], "structure": {"cell": {"a": 5.73, "b": 9.23, "c": 4.749}, "sites": [["Ba", "4c", 0, 0.3456, 0.25], ["Ni", "4a", 0, 0, 0], ["O", "8g", 0.2196, 0.0804, 0.25]], "relaxed_in": "r²SCAN+U (U = 2.4 eV on Ni)", "starting_structure": "a calculated one from the Materials Project"}, "values": {"highest_mode_slope_cm-1_per_GPa": 4.1, "highest_mode_gruneisen_parameter": 0.58, "least_gruneisen_parameter_of_modes_from_50_cm-1": -0.09, "modes": [{"frequency_cm-1": 36, "symmetry": "B1u", "allowed_in": "infrared", "gruneisen_parameter": null, "slope_cm-1_per_GPa": null, "kinetic_energy_and_motion": "Ba 40%, Ni 39%, O 21%"}, {"frequency_cm-1": 82, "symmetry": "B3g", "allowed_in": "Raman", "gruneisen_parameter": 2.3, "slope_cm-1_per_GPa": 2.2, "kinetic_energy_and_motion": "Ba 100%"}, {"frequency_cm-1": 101, "symmetry": "B1g", "allowed_in": "Raman", "gruneisen_parameter": 1.5, "slope_cm-1_per_GPa": 1.8, "kinetic_energy_and_motion": "Ba 97%"}, {"frequency_cm-1": 130, "symmetry": "B3u", "allowed_in": "infrared", "gruneisen_parameter": 2.0, "slope_cm-1_per_GPa": 3.1, "kinetic_energy_and_motion": "Ni 38%, Ba 38%, O 23%"}, {"frequency_cm-1": 133, "symmetry": "Ag", "allowed_in": "Raman", "gruneisen_parameter": 1.3, "slope_cm-1_per_GPa": 2.0, "kinetic_energy_and_motion": "Ba 99%"}, {"frequency_cm-1": 154, "symmetry": "B2u", "allowed_in": "infrared", "gruneisen_parameter": 2.2, "slope_cm-1_per_GPa": 4.0, "kinetic_energy_and_motion": "Ni 47%, Ba 39%"}, {"frequency_cm-1": 191, "symmetry": "B1u", "allowed_in": "infrared", "gruneisen_parameter": -0.09, "slope_cm-1_per_GPa": -0.2, "kinetic_energy_and_motion": "Ni 96%"}, {"frequency_cm-1": 233, "symmetry": "B1g", "allowed_in": "Raman", "gruneisen_parameter": 2.33, "slope_cm-1_per_GPa": 6.5, "kinetic_energy_and_motion": "O 97%"}, {"frequency_cm-1": 263, "symmetry": "Au", "allowed_in": "neither Raman nor infrared", "gruneisen_parameter": 0.16, "slope_cm-1_per_GPa": 0.5, "kinetic_energy_and_motion": "Ni 75%, O 25%"}, {"frequency_cm-1": 332, "symmetry": "B3u", "allowed_in": "infrared", "gruneisen_parameter": 1.4, "slope_cm-1_per_GPa": 5.5, "kinetic_energy_and_motion": "O 99%"}, {"frequency_cm-1": 343, "symmetry": "Ag", "allowed_in": "Raman", "gruneisen_parameter": 1.43, "slope_cm-1_per_GPa": 5.9, "kinetic_energy_and_motion": "O 99%"}, {"frequency_cm-1": 371, "symmetry": "B2u", "allowed_in": "infrared", "gruneisen_parameter": 1.01, "slope_cm-1_per_GPa": 4.5, "kinetic_energy_and_motion": "Ni 57%, O 42%"}, {"frequency_cm-1": 390, "symmetry": "B2g", "allowed_in": "Raman", "gruneisen_parameter": 0.63, "slope_cm-1_per_GPa": 2.9, "kinetic_energy_and_motion": "O 100%; stretches Ni–O"}, {"frequency_cm-1": 444, "symmetry": "B2u", "allowed_in": "infrared", "gruneisen_parameter": 0.71, "slope_cm-1_per_GPa": 3.8, "kinetic_energy_and_motion": "O 71%, Ni 29%"}, {"frequency_cm-1": 450, "symmetry": "Au", "allowed_in": "neither Raman nor infrared", "gruneisen_parameter": 0.63, "slope_cm-1_per_GPa": 3.4, "kinetic_energy_and_motion": "O 75%, Ni 25%; stretches Ni–O"}, {"frequency_cm-1": 462, "symmetry": "B1g", "allowed_in": "Raman", "gruneisen_parameter": 0.77, "slope_cm-1_per_GPa": 4.3, "kinetic_energy_and_motion": "O 100%; stretches Ni–O"}, {"frequency_cm-1": 481, "symmetry": "B3g", "allowed_in": "Raman", "gruneisen_parameter": 0.33, "slope_cm-1_per_GPa": 1.9, "kinetic_energy_and_motion": "O 100%; stretches Ni–O"}, {"frequency_cm-1": 484, "symmetry": "B1u", "allowed_in": "infrared", "gruneisen_parameter": 0.66, "slope_cm-1_per_GPa": 3.8, "kinetic_energy_and_motion": "O 61%, Ni 39%; stretches Ni–O"}, {"frequency_cm-1": 548, "symmetry": "B3u", "allowed_in": "infrared", "gruneisen_parameter": 0.55, "slope_cm-1_per_GPa": 3.6, "kinetic_energy_and_motion": "O 64%, Ni 36%; stretches Ni–O"}, {"frequency_cm-1": 576, "symmetry": "B2u", "allowed_in": "infrared", "gruneisen_parameter": 0.91, "slope_cm-1_per_GPa": 6.2, "kinetic_energy_and_motion": "O 59%, Ni 41%; stretches Ni–O"}, {"frequency_cm-1": 600, "symmetry": "Ag", "allowed_in": "Raman", "gruneisen_parameter": 0.58, "slope_cm-1_per_GPa": 4.1, "kinetic_energy_and_motion": "O 100%; stretches Ni–O"}], "bulk_modulus_GPa": 84, "percent_change_of_axes_for_1_percent_of_volume": {"a": 0.37, "b": 0.22, "c": 0.41}}, "ground_state": {"method": "r²SCAN+U", "program": "dft", "energy_above_hull_meV_per_atom": 22, "magnetic_order": "none"}, "notes_on_the_results": {"notes": ["A separate calculation of its harmonic spectrum, by frozen waves, found no imaginary mode at its own wavevectors."]}, "run_times": {"this_property": ["r²SCAN+U relaxation in a fixed cell, 6 runs (8 atoms, 300 k-points): from 6 s (1 step) to 10 s (4 steps) on 16 vCPUs (AMD EPYC), summing to 49 s.", "r²SCAN+U DFPT Γ-point phonons with their ground state, 3 runs (8 atoms, 120 k-points): 98 s to 2.0 min each on 16 vCPUs (AMD EPYC), summing to 5.7 min.", "Together these used 1.7 vCPU-hours."]}}